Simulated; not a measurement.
{"series": "The residual resistivity of Rh (fcc) with As on sites of Rh", "what_changes": "their number", "about": "These values are gathered from the members' own records, and the series may have further members that aren't given here. A pair of members is compared in the methods that have both. The methods disagree on it if two put it in opposite orders, each by more than any stated margin, and it's otherwise too close to tell if one is within that margin. Signs are counted likewise. A percentage is null where the mean size is within the margin. Agreement between methods doesn't show that they're right.", "quantities": [{"quantity": "the residual resistivity, in µΩ·cm", "methods_and_checks": ["The Kubo–Greenwood formula on plane-wave DFT in VASP, with our own extrapolation from an added scattering rate η to none, in three random supercells of about 200 sites, with their atoms at rest after relaxations by a learned potential and then PBEsol. The cells' scatter leaves a value unsure by several per cent or more, in all the methods alike, so close members' order is unsure. We didn't calculate whether a crystal would hold so much disorder. We compared about 680 of our results with about 3 defects for each 100 sites, in PBEsol, with the dilute limit by another method and program, which they needn't match exactly. In hosts with ample carriers, about 530 defects with no spin gave a median of 0.99 times that limit, with four fifths between 0.78 and 1.22 times, and all between 0.3 and 2.5. Another 70 weak scatterers, whose limit is under 5 µΩ·cm, gave 0.8 to 2.3 times, and 34 that were run with spin 0.2 to 1.9. In semimetals and other hosts with few carriers, 46 gave 0.1 to 3.3 times. That leaves out the cases that we call unresolved and ten whose guests lay in another place, and no larger amount was compared. The functionals share these errors, so their spread is no bound on them. This method narrowly passed its lab check on crystals. r²SCAN (or PBEsol, for three with moments) was off by a factor of 1.32 on average, where our limit for passing is 1.35, against the measured residual resistivities of 21 crystals with 2 to 26% of vacancies or solutes. It gave 0.6 to 1.3 times the measured value, but 3.5 times for one nitride whose perfect crystal is unstable. It put in the right order all ten pairs that differ only in amount, and whose measured values differ by over 20%. None had interstitials or exchanged atoms, and none was of NiAl, TiN, Ru, Mo, Rh or Ir."], "members": [{"member": "2.9 for each 100 of all its sites", "r²SCAN": 11.2, "PBEsol": 11.5, "LDA": 11.5}, {"member": "12.0 for each 100 of all its sites", "r²SCAN": 47.9, "PBEsol": 46.8, "LDA": 46.4}], "agreement": {"margin": 2.0, "all methods": {"on_each_member's_sign": {"agree": 2, "disagree": 0}, "on_each_pair's_order": {"agree": 1, "disagree": 0}}, "PBEsol against r²SCAN": {"on_each_member's_sign": {"agree": 2, "disagree": 0}, "on_each_pair's_order": {"agree": 1, "disagree": 0}, "mean_difference": -0.4, "mean_absolute_difference_as_percent_of_the_mean_size": 2.4, "mean_absolute_difference_in_changes_between_members_as_percent_of_their_mean_size": 3.8}, "LDA against r²SCAN": {"on_each_member's_sign": {"agree": 2, "disagree": 0}, "on_each_pair's_order": {"agree": 1, "disagree": 0}, "mean_difference": -0.6, "mean_absolute_difference_as_percent_of_the_mean_size": 3.0, "mean_absolute_difference_in_changes_between_members_as_percent_of_their_mean_size": 4.9}}}]}